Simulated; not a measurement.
{"formula": "Tl2SrCr2O8", "space_group": "R-3m", "property": "orbital make-up of the electronic states", "method": {"name": "r²SCAN, with Löwdin's projections of the states", "program": "our DFT code", "known_error": "In our tests on 61 crystals, our DFT code and VASP agreed within 0.05 eV on a centre and 1 point on a share nine times in ten, but another choice of orbitals often changes a share by 10 to 60% of itself, and typically moves a centre by 0.1 eV, or by 0.3 for an early metal's d and 0.7 for a metal's p."}, "notes": ["Our DFT code projects the states on free atoms' orbitals, made orthogonal by Löwdin's method, and our own script averages over energy, so counts and shares are approximate.", "A shell's centre is the mean energy of the middle 80% of its filled states, over all its element's atoms, and its marks are the means around their 10% and 90% points. Its count includes its share of the bonds, so a formally empty shell has one too.", "What a shell has below the lowest energy that is counted, as in the 2s bands of N, O and F, is left out, so its count can be short.", "Energies are from the valence-band top, and states are counted down to −12 eV, or −17 for Tl 6s. A shell may have gaps between its marks, so its centre is a mean and needn't be a level. Weight in a distant band can pull a mark far out, and the centre too.", "The shares of the highest filled and the lowest empty state are means over any states that are degenerate with them. Those within 0.3 eV can differ, since a flatter band nearby can outweigh that state.", "The rest of the states lies in shells that aren't named, such as most elements' outer s, or in no orbital, as between the atoms. Most metals' empty p shells aren't projected on, so their neighbours' counts and shares take in part of that weight.", "The empty d shell of Sr is projected on for the shares, and not for the counts.", "The d shell of Sr is wide enough to take in part of the neighbours' states, so its weight in the filled states can be too high.", "These states are calculated without spin–orbit coupling, which would split Tl 6p.", "The remaining notes are on the crystal's structure and ground state.", "In a chromate or an alkali metal's vanadate, the gap in r²SCAN can be too wide, as four were by 15 to 23% in our tests."], "structure": {"cell": {"a": 5.695, "c": 21.913}, "sites": [["Tl", "6c", 0, 0, 0.2009], ["Sr", "3a", 0, 0, 0], ["Cr", "6c", 0, 0, 0.3966], ["O", "6c", 0, 0, 0.3222], ["O", "18h", 0.1576, 0.8424, 0.5787]], "relaxed_in": "r²SCAN", "starting_structure": "a calculated one from the Materials Cloud three-dimensional crystals database, as copied in the data set Massive Atomic Diversity"}, "values": {"filled_shells": {"Tl 6s": {"electrons_per_atom": 1.8, "centre_eV": -2.21, "lower_mark_eV": -5.1, "upper_mark_eV": -0.2}, "Tl 6p": {"electrons_per_atom": 0.5, "centre_eV": -3.26, "lower_mark_eV": -4.9, "upper_mark_eV": -1.1}, "Cr 3d": {"electrons_per_atom": 3.9, "centre_eV": -3.88, "lower_mark_eV": -4.6, "upper_mark_eV": -2.8}, "O 2p": {"electrons_per_atom": 4.7, "centre_eV": -2.29, "lower_mark_eV": -4.2, "upper_mark_eV": -0.7}}, "shares_within_0.3_eV_of_the_valence_band_top_percent": {"O 2p": 52, "Tl 6s": 42, "Cr 3d": 3, "Tl 6p": 1, "the rest": 2}, "shares_within_0.3_eV_of_the_conduction_band_bottom_percent": {"Cr 3d": 54, "O 2p": 34, "Tl 6p": 5, "Sr 4d": 1, "the rest": 5}, "shares_of_the_highest_filled_state_percent": {"O 2p": 50, "Tl 6s": 46, "Tl 6p": 1, "Cr 3d": 1, "the rest": 3}, "shares_of_the_lowest_empty_state_percent": {"Cr 3d": 54, "O 2p": 32, "Tl 6p": 8, "the rest": 6}}, "ground_state": {"method": "r²SCAN", "program": "our DFT code", "energy_above_hull_meV_per_atom": 2, "magnetic_order": "none"}, "run_times": {"this_property": ["Our DFT code, r²SCAN single point with density of states, 2 runs (13 atoms, 5×5×5 k-mesh, 12×12×12 k-mesh for the density of states): 15 to 17 s each on 16 vCPUs (AMD EPYC).", "Of these, the runs added for the analysis of the shells (methods run: r²SCAN) used 4.0 vCPU-minutes.", "Of these, the runs added for the analysis of the band edges (methods run: r²SCAN) used 4.5 vCPU-minutes.", "A calculation may also rest on runs that weren't added for it."]}}